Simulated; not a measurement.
{"formula": "Sr3Ga2P4", "space_group": "C2/c", "property": "quasiparticle band gap", "method": {"name": "G₀W₀ from r²SCAN, without phonons or spin–orbit coupling, but for the values that name the coupling", "program": "dft", "known_error": "In our tests on 44 semiconductors without heavy atoms, none an oxide, G₀W₀ from r²SCAN missed the measured band gap by 0.15 eV on average, and was more often too wide."}, "notes": ["For the gap with spin–orbit coupling, each band edge is moved as the coupling moves it in r²SCAN.", "The DFT code gives the quasiparticle levels, and our own scripts extrapolate them in plane waves and k-points and interpolate them onto a denser mesh of k-points.", "Coordinates of k are in the reciprocal axes of the conventional cell."], "caution": "The crystal's structure or ground state is in some doubt; see the notes after the results.", "values": {"band_gap_eV": 2.04, "gap_type": "indirect", "valence_top_at": "Γ", "conduction_bottom_at": "near k = (0.39, 0, 0.01)", "least_direct_gap_eV": 2.14, "least_direct_gap_at": "near k = (0.22, 0, 0.01)", "numerical_error_eV": 0.06, "quasiparticle_weight_at_valence_top": 0.76, "quasiparticle_weight_at_conduction_bottom": 0.79, "gap_between_the_same_states_in_r²SCAN_eV": 1.43, "gap_between_the_same_states_with_bare_exchange_eV": 6.7, "band_gap_with_spin_orbit_eV": 2.04, "least_direct_gap_with_spin_orbit_eV": 2.13}, "structure": {"cell": {"a": 13.201, "b": 10.219, "c": 6.661, "beta": 90.41}, "sites": [["Sr", "4e", 0, 0.1003, 0.25], ["Sr", "8f", 0.1235, 0.3712, 0.5393], ["Ga", "8f", 0.2037, 0.1205, 0.9174], ["P", "8f", 0.1194, 0.3231, 0.0224], ["P", "8f", 0.1581, 0.0817, 0.5757]], "relaxed_in": "r²SCAN", "starting_structure": "a calculated one from the Materials Project"}, "ground_state": {"method": "r²SCAN", "program": "dft", "energy_above_hull_meV_per_atom": 0, "band_gap_eV": 1.43, "magnetic_order": "none"}, "notes_on_the_results": {"notes": ["At their nearest, the two edges' k-points lie 0.19 Å⁻¹ apart.", "On 18 k-points, with the screening and the empty bands cut off at 100 eV, G₀W₀'s gap is an unconverged 1.92 eV. Extrapolating the mesh, from 9 and 18 points, changes that by +0.03 eV. Extrapolating the basis, by runs with harder PAW files and cutoffs of up to 260 eV on a coarser mesh, and by a remainder that is fitted to higher cutoffs in small cells, changes it by +0.09 eV. An edge lies between the mesh's points, where the correction is interpolated. The numerical error is about ±0.06 eV, mostly from the basis.", "Spin–orbit coupling changes r²SCAN's gap by under 0.02 eV.", "The remaining notes are on the crystal's structure and ground state.", "Learned potentials relaxed some other structures of this formula and put them higher, and DFT didn't calculate them, so one may still be lower."]}, "run_times": {"this_property": ["G₀W₀@r²SCAN quasiparticle energies with their ground state, 3 runs (18 atoms): from 18 s (9 k-points, 1,096 bands, 100 eV screening cutoff) to 35 s (18 k-points, 1,096 bands, 100 eV screening cutoff) on 16 vCPUs (AMD EPYC), summing to 86 s.", "G₀W₀@r²SCAN quasiparticle energies with their ground state, 2 runs (18 atoms, 2 k-points): 23 s (1,096 bands, 100 eV screening cutoff) and 55 s (1,190 bands, 105 eV screening cutoff) on 4 vCPUs (AMD EPYC).", "G₀W₀@r²SCAN quasiparticle energies with their ground state (18 atoms, 2 k-points, 4,369 bands, 260 eV screening cutoff): 77 s on 60 vCPUs (Intel Xeon).", "r²SCAN single point with band energies, 2 runs (18 atoms, 24 k-points): 10 s (bands at 6 k-points) and 15 s (bands at 3 k-points) on 4 vCPUs (AMD EPYC).", "r²SCAN+SOC single point with band energies (18 atoms, 24 k-points, with a search for the band edges over many further k-points): 21 s on 16 vCPUs (AMD EPYC).", "Together these used 1.9 vCPU-hours."]}}